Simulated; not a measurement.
{"material": "amorphous SiO₂/largely crystalline HfO₂ with an oxide layer of 75% Dy and 25% Lu", "family": "dipole layers between amorphous silica and largely crystalline hafnia", "design": {"dopant": "Dy", "codopant": "Lu", "share": 25}, "added_cations_1e14_per_cm2": {"Dy": 5.44, "Lu": 1.81}, "method": "Learned potentials made this structure. NEP89 quenched the two films, and PET-MAD relaxed them, and then, with every mass set to 25 u, melted the middle of the stack at 5000 K, held it at 3200 K for 4.5 ps, cooled it to 1400 K in 9 ps and then to 100 K, and relaxed it. r²SCAN in our DFT code at 500 eV (PAW, Γ point, dipole correction) then relaxed it for up to 12 steps, towards 0.12 eV/Å. Atoms tagged 0 stayed where the potentials put them, and those tagged 2 moved as one body. The undoped stacks' and crystalline oxides' values were calculated beforehand in our DFT code, with the same PAW files. A threshold shift is the vacuum step of a blank, which is the same stack with a layer of HfO₂, less this stack's. The learned potential is poor for open 4f shells, so it melted Y in place of Dy, and only the DFT relaxation tells the two apart. There Dy is trivalent, with its 4f electrons held in the core, so their levels are left out of the gap.", "check_against_measurements": "This method missed its check: for six elements, differences between mean shifts were 0.32 V off, where 0.25 was allowed and predicting no change gives 0.44. That supports a large change's direction, and not its size. The other quantities are unchecked. Measured with Dy alone, in other stacks: about −0.25 V from a 1 nm cap, of which an unknown share reached the interface (Van Elshocht et al., Journal of Vacuum Science and Technology B 27, 209, 2009). No measured shift was compared for Lu.", "limits": "There is no silicon channel, gate metal or fixed charge, and the layer was put at the interface by hand. The potentials have no explicit long-range electrostatics. PET-MAD's energies favour large dipoles more than r²SCAN's do, so it probably exaggerates differences between layers. The slab's free faces can set its gap. The melt's height is fixed by an assumed volume for each oxide, which the added thickness mostly repeats.", "note": "This is one small glass. Its step scatters from glass to glass by 0.6 to 1.2 V, depending on the layer, so only the mean of many is a prediction. A state's shares are as our DFT code divides it among the atoms, and another division would give other shares.", "caution": "Some of these results are doubtful; see the notes after them.", "zero_of_the_shifts": "The blank only adds HfO₂ to HfO₂, which should shift nothing, yet its vacuum step lies 0.26 ± 0.05 V from that of the stack with no layer, for an unknown cause. So the zero of these shifts is unsure by about that much, and those from the blank were mostly more negative than the measured ones.", "threshold_shift_of_all_cells_V": {"mean": -0.38, "standard_error": 0.07, "cells": 128, "mean_from_the_stack_with_no_layer": -0.116}, "r2SCAN": {"vacuum_step_hafnia_less_silica_eV": -0.482, "slab_gap_eV": 4.451, "highest_filled_state_shares": {"O": 0.95, "Si": 0.0, "Hf": 0.04, "Dy": 0.01, "Lu": 0.0}, "lowest_empty_state_shares": {"O": 0.63, "Si": 0.07, "Hf": 0.19, "Dy": 0.09, "Lu": 0.02}, "threshold_shift_V": -1.446, "largest_force_left_eV_per_angstrom": 0.074, "dopants": {"Dy": {"effective_coordination_number": 5.56, "oxygen_bond_angstrom": 2.27, "share_of_its_oxygens_on_Si": 0.37, "share_of_its_oxygens_on_Hf": 0.63}, "Lu": {"effective_coordination_number": 4.45, "oxygen_bond_angstrom": 2.164, "share_of_its_oxygens_on_Si": 0.67, "share_of_its_oxygens_on_Hf": 0.22}}, "Si_O_Si_bridges": 43, "oxygens_on_one_Si": 10, "O_O_bonds": 0}, "structure_from_the_learned_potentials": {"cell_angstrom": [10.5, 10.5, 29.0], "elements": "O O O O Si O O Si Si Si O O Si O O O O Si Si O O O O O Si Si O Si O O O O O Si Si Si O Si Si Si Si O O O O O O Si O O O O O O O O O O Si Si Si O O Si O O Si O O O Si O O O O O Hf O O Hf O O O O Hf O O O O O O O Hf O Hf O Hf O O Hf O O Hf Hf Hf Hf O Hf Hf O O Hf O O Hf O O O O O O Hf Hf O Hf O O O O O Hf Hf Hf O O Hf O Hf O O Hf O O O O Dy O O O Lu Dy O Lu O O Dy O O O Dy Dy O O Dy", "tags": "10110100000110001001000101100101011111111000110110010101111011101001000121111222212212211111221112221112111221121212212121112112121222221221122211111111111111111111", "positions_angstrom": [[2.266, 6.634, 10.642], [8.428, 9.501, 7.36], [1.056, 2.673, 9.698], [0.234, 6.654, 12.826], [6.46, 1.243, 5.884], [8.853, 8.804, 12.038], [7.334, 5.438, 5.601], [0.918, 10.482, 6.398], [5.293, 10.36, 8.129], [8.407, 6.592, 6.059], [3.147, 2.494, 5.967], [8.516, 5.583, 12.453], [7.742, 9.299, 10.978], [2.041, 4.934, 5.937], [6.105, 4.55, 7.85], [6.341, 0.931, 7.476], [5.01, 10.193, 9.682], [0.314, 2.493, 8.211], [7.405, 8.448, 8.056], [2.307, 10.052, 9.717], [0.814, 1.424, 7.12], [8.409, 8.034, 5.229], [5.873, 8.886, 7.667], [4.745, 5.28, 10.0], [0.693, 5.272, 6.805], [3.652, 10.064, 10.543], [3.837, 0.864, 11.505], [3.574, 0.929, 6.012], [9.287, 2.164, 8.604], [5.133, 2.713, 9.766], [3.861, 0.274, 7.488], [1.424, 1.67, 12.178], [2.281, 0.068, 5.5], [0.871, 9.551, 9.19], [3.057, 7.274, 11.931], [10.087, 5.525, 11.944], [4.023, 3.492, 11.918], [0.939, 6.606, 9.628], [9.119, 1.174, 9.913], [7.322, 4.72, 13.219], [1.122, 1.023, 13.674], [7.872, 6.982, 7.551], [10.147, 10.115, 5.449], [5.003, 0.852, 5.214], [6.399, 9.136, 11.871], [0.445, 8.131, 9.744], [0.218, 3.897, 7.47], [4.881, 2.186, 11.353], [10.196, 0.254, 13.542], [9.927, 5.966, 6.034], [1.153, 6.205, 8.033], [6.338, 4.499, 11.928], [7.592, 0.254, 5.223], [5.429, 8.322, 14.233], [3.555, 4.084, 7.978], [7.821, 0.331, 10.325], [3.695, 8.743, 11.487], [6.042, 1.632, 12.303], [0.529, 2.668, 11.279], [6.264, 4.364, 6.219], [4.828, 4.865, 11.56], [10.304, 0.102, 9.708], [10.257, 5.743, 10.312], [4.898, 4.13, 8.891], [9.482, 2.061, 11.24], [6.743, 2.852, 5.769], [3.355, 4.049, 6.352], [0.338, 4.066, 12.066], [0.94, 9.397, 7.602], [4.732, 4.597, 5.663], [8.635, 9.6, 5.751], [7.613, 8.38, 9.646], [4.6, 9.666, 21.971], [3.531, 9.649, 18.314], [1.075, 8.25, 15.78], [5.716, 2.936, 18.462], [9.773, 4.454, 18.507], [7.369, 0.92, 23.73], [2.072, 9.665, 21.765], [0.829, 2.667, 23.353], [7.369, 7.922, 23.742], [6.072, 8.136, 19.504], [7.369, 4.415, 23.737], [4.926, 4.421, 23.779], [2.588, 9.59, 16.245], [4.926, 7.915, 23.782], [4.605, 2.669, 21.966], [5.712, 5.906, 18.48], [6.036, 0.824, 19.866], [8.222, 4.468, 20.099], [3.24, 4.408, 20.063], [0.812, 8.034, 19.376], [6.074, 2.667, 23.359], [9.848, 9.666, 21.974], [4.334, 4.467, 18.187], [3.161, 6.186, 18.227], [4.61, 0.998, 18.39], [4.927, 0.919, 23.782], [7.32, 6.175, 21.781], [6.073, 9.666, 23.363], [8.705, 9.546, 17.958], [3.243, 7.876, 20.135], [7.284, 2.522, 19.666], [0.824, 6.167, 23.355], [1.829, 2.686, 19.688], [1.892, 9.761, 19.608], [8.556, 0.912, 20.039], [3.486, 7.917, 22.25], [6.069, 6.168, 23.363], [8.769, 0.95, 15.935], [8.568, 2.822, 18.161], [8.733, 7.919, 22.264], [2.156, 10.312, 14.165], [7.319, 9.668, 21.777], [7.357, 6.408, 19.618], [4.603, 6.169, 21.963], [10.182, 4.421, 23.784], [0.587, 4.4, 20.039], [2.122, 7.92, 23.728], [3.245, 2.634, 18.218], [9.849, 6.17, 21.969], [1.744, 6.201, 19.627], [7.347, 9.723, 19.549], [3.301, 0.958, 20.092], [3.489, 4.418, 22.247], [3.64, 0.895, 16.344], [3.865, 4.504, 16.221], [2.076, 2.67, 21.765], [8.59, 6.136, 18.087], [2.123, 4.414, 23.722], [4.406, 7.743, 18.442], [3.491, 0.917, 22.248], [8.737, 4.419, 22.262], [10.182, 0.918, 23.782], [9.852, 2.671, 21.97], [0.828, 9.665, 23.354], [0.762, 0.958, 19.778], [8.74, 0.918, 22.259], [2.122, 0.915, 23.718], [6.182, 10.225, 17.604], [7.602, 9.923, 16.154], [2.073, 6.174, 21.769], [10.18, 7.915, 23.786], [7.325, 2.673, 21.776], [6.912, 0.014, 14.344], [2.434, 2.789, 16.195], [1.06, 2.224, 14.719], [6.521, 5.801, 14.146], [2.566, 7.536, 13.431], [8.368, 1.446, 13.789], [10.155, 7.809, 17.421], [8.488, 7.988, 20.18], [5.19, 10.189, 13.189], [4.249, 6.168, 12.334], [3.917, 8.02, 16.438], [7.428, 7.79, 13.534], [8.641, 8.354, 15.325], [7.909, 3.439, 13.914], [1.142, 10.102, 17.587], [4.325, 6.594, 14.765], [9.898, 1.053, 17.945], [0.613, 5.845, 17.901], [0.71, 2.948, 17.824], [0.397, 8.542, 13.771]]}, "structure_after_r2SCAN": {"cell_angstrom": [10.5, 10.5, 29.0], "elements": "O O O O Si O O Si Si Si O O Si O O O O Si Si O O O O O Si Si O Si O O O O O Si Si Si O Si Si Si Si O O O O O O Si O O O O O O O O O O Si Si Si O O Si O O Si O O O Si O O O O O Hf O O Hf O O O O Hf O O O O O O O Hf O Hf O Hf O O Hf O O Hf Hf Hf Hf O Hf Hf O O Hf O O Hf O O O O O O Hf Hf O Hf O O O O O Hf Hf Hf O O Hf O Hf O O Hf O O O O Dy O O O Lu Dy O Lu O O Dy O O O Dy Dy O O Dy", "tags": "10110100000110001001000101100101011111111000110110010101111011101001000121111222212212211111221112221112111221121212212121112112121222221221122211111111111111111111", "positions_angstrom": [[2.269, 6.583, 10.62], [8.428, 9.501, 7.36], [1.042, 2.77, 9.673], [0.243, 6.771, 12.81], [6.46, 1.243, 5.884], [8.904, 8.926, 12.0], [7.334, 5.438, 5.601], [0.918, 10.482, 6.398], [5.293, 10.36, 8.129], [8.407, 6.592, 6.059], [3.147, 2.494, 5.967], [8.48, 5.8, 12.41], [7.754, 9.345, 10.957], [2.041, 4.934, 5.937], [6.105, 4.55, 7.85], [6.341, 0.931, 7.476], [5.038, 10.251, 9.68], [0.314, 2.493, 8.211], [7.405, 8.448, 8.056], [2.32, 10.212, 9.676], [0.814, 1.424, 7.12], [8.409, 8.034, 5.229], [5.873, 8.886, 7.667], [4.742, 5.305, 9.976], [0.693, 5.272, 6.805], [3.663, 10.135, 10.508], [3.868, 0.918, 11.49], [3.574, 0.929, 6.012], [9.287, 2.164, 8.604], [5.121, 2.724, 9.735], [3.861, 0.274, 7.488], [1.502, 1.903, 12.098], [2.281, 0.068, 5.5], [0.908, 9.614, 9.188], [3.042, 7.329, 11.859], [10.043, 5.68, 11.922], [4.031, 3.565, 11.894], [0.947, 6.638, 9.612], [9.128, 1.199, 9.914], [7.306, 4.932, 13.198], [1.208, 1.218, 13.565], [7.872, 6.982, 7.551], [10.147, 10.115, 5.449], [5.003, 0.852, 5.214], [6.41, 9.172, 11.827], [0.557, 8.191, 9.779], [0.218, 3.897, 7.47], [4.881, 2.262, 11.321], [10.305, 0.423, 13.396], [9.927, 5.966, 6.034], [1.153, 6.205, 8.033], [6.331, 4.633, 11.921], [7.592, 0.254, 5.223], [5.554, 8.552, 14.23], [3.555, 4.084, 7.978], [7.819, 0.382, 10.312], [3.682, 8.753, 11.333], [6.088, 1.763, 12.227], [0.51, 2.819, 11.237], [6.264, 4.364, 6.219], [4.823, 4.953, 11.549], [10.321, 0.138, 9.721], [10.209, 5.858, 10.286], [4.898, 4.13, 8.891], [9.487, 2.128, 11.224], [6.743, 2.852, 5.769], [3.355, 4.049, 6.352], [0.243, 4.19, 12.043], [0.94, 9.397, 7.602], [4.732, 4.597, 5.663], [8.635, 9.6, 5.751], [7.646, 8.41, 9.636], [4.651, 10.287, 21.693], [3.568, 10.229, 18.075], [1.145, 8.711, 15.634], [5.762, 3.52, 18.196], [9.822, 5.044, 18.23], [7.42, 1.54, 23.453], [2.122, 10.285, 21.487], [0.88, 3.287, 23.075], [7.419, 8.543, 23.464], [6.136, 8.722, 19.249], [7.419, 5.036, 23.459], [4.976, 5.041, 23.501], [2.618, 10.099, 16.053], [4.976, 8.535, 23.504], [4.655, 3.289, 21.688], [5.758, 6.491, 18.224], [6.084, 1.423, 19.584], [8.284, 5.065, 19.822], [3.303, 4.999, 19.794], [0.872, 8.614, 19.172], [6.125, 3.288, 23.082], [9.898, 10.286, 21.696], [4.384, 5.038, 17.952], [3.217, 6.76, 17.961], [4.651, 1.575, 18.127], [4.978, 1.539, 23.504], [7.371, 6.796, 21.504], [6.123, 10.287, 23.085], [8.768, 10.126, 17.761], [3.306, 8.464, 19.872], [7.342, 3.126, 19.382], [0.874, 6.788, 23.078], [1.864, 3.278, 19.418], [1.922, 10.363, 19.352], [8.604, 1.527, 19.755], [3.536, 8.537, 21.972], [6.119, 6.788, 23.085], [8.796, 1.367, 15.676], [8.612, 3.416, 17.866], [8.784, 8.539, 21.986], [2.332, 10.57, 13.958], [7.369, 10.289, 21.5], [7.412, 7.005, 19.351], [4.654, 6.789, 21.685], [10.232, 5.041, 23.506], [0.629, 4.985, 19.772], [2.173, 8.54, 23.451], [3.29, 3.213, 17.948], [9.9, 6.791, 21.692], [1.799, 6.787, 19.364], [7.391, 10.32, 19.311], [3.345, 1.562, 19.818], [3.54, 5.038, 21.97], [3.675, 1.439, 16.101], [3.9, 5.038, 15.977], [2.126, 3.29, 21.487], [8.634, 6.72, 17.819], [2.173, 5.034, 23.444], [4.462, 8.322, 18.207], [3.541, 1.538, 21.97], [8.787, 5.039, 21.984], [10.233, 1.539, 23.504], [9.902, 3.291, 21.692], [0.878, 10.285, 23.077], [0.8, 1.568, 19.505], [8.79, 1.538, 21.982], [2.173, 1.535, 23.441], [6.217, 10.746, 17.348], [7.678, 10.329, 15.989], [2.123, 6.794, 21.491], [10.23, 8.536, 23.508], [7.375, 3.293, 21.498], [7.058, 0.196, 14.109], [2.465, 3.311, 15.95], [1.078, 2.355, 14.669], [6.524, 6.019, 14.113], [2.561, 7.714, 13.337], [8.432, 1.682, 13.512], [10.183, 8.376, 17.238], [8.548, 8.581, 19.902], [5.248, 10.334, 13.145], [4.222, 6.248, 12.318], [3.937, 8.564, 16.216], [7.51, 7.979, 13.564], [8.748, 8.698, 15.263], [7.933, 3.652, 13.859], [1.154, 10.652, 17.36], [4.291, 6.917, 14.707], [9.935, 1.639, 17.646], [0.672, 6.43, 17.657], [0.764, 3.538, 17.541], [0.44, 8.746, 13.642]]}, "notes_on_the_results": {"known_limit": "Where our DFT code holds a lanthanide's 4f shell in the core, it uses pslibrary's PAW files with an added f projector. That projector was set by agreement with VASP, so a repeat in VASP isn't wholly independent. "}, "run_times": ["melt and quench of 2 cells with the learned potential PET-MAD, 64 runs (164 atoms): 1,991 to 6,834 s each on 4 vCPUs (AMD EPYC, Intel Xeon).", "r²SCAN relaxation in our DFT code, 128 runs (164 atoms): 151 to 884 s each on 16 vCPUs (AMD EPYC, Intel Xeon).", "HSE06 single point in our DFT code, 4 runs (164 atoms): 485 to 964 s each on 16 vCPUs (AMD EPYC, Intel Xeon)."]}